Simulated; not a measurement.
{"formula": "Cs2CeW3O12", "space_group": "R-3m", "property": "electric field gradients and quadrupole couplings", "method": {"name": "r²SCAN", "program": "dft", "known_error": "In our tests on 74 crystals, 83 quadrupole couplings of various elements lay typically 10% from the measured ones, and within 25% four times in five, though small ones can be far off."}, "notes": ["The gradients are for atoms at rest. Vzz is the tensor's principal value of largest size. A coupling is the size of eQVzz/h, for the isotope's tabulated quadrupole moment Q (Stone, IAEA, INDC(NDS)-0833, 2021). A site's number counts its element's sites in the structure's order.", "Spin–orbit coupling is left out, which can move the gradients at and beside Ce and W. In our tests it moved some heavy elements' by next to nothing, and Bi's in Bi₂Se₃ by over half.", "We haven't compared a gradient at W with measurement, so the known error doesn't cover it.", "The remaining notes are on the crystal's structure and ground state.", "The gap in r²SCAN is typically 20 to 30% too narrow, by our tests.", "With spin–orbit coupling a gap in r²SCAN is usually too narrow, so it needn't be nearer the real one than the gap without."], "values": {"sites": {"Cs": {"Vzz_1e21_V_per_m2": -0.71, "asymmetry": 0.0, "isotope": "133Cs", "quadrupole_coupling_size_MHz": 0.059, "highest_NQR_line_MHz": 0.013}, "Ce": {"Vzz_1e21_V_per_m2": -2.28, "asymmetry": 0.0}, "W": {"Vzz_1e21_V_per_m2": -25.3, "asymmetry": 0.37}, "O1": {"Vzz_1e21_V_per_m2": -3.99, "asymmetry": 0.71, "Vzz_axis": "at 82° to its shortest bond (to W)", "isotope": "17O", "quadrupole_coupling_size_MHz": 2.47, "highest_NQR_line_MHz": 0.685}, "O2": {"Vzz_1e21_V_per_m2": -0.42, "asymmetry": 0.42, "Vzz_axis": "at 32° to its shortest bond (to W)", "isotope": "17O", "quadrupole_coupling_size_MHz": 0.263, "highest_NQR_line_MHz": 0.076}}}, "structure": {"cell": {"a": 7.368, "c": 19.048}, "sites": [["Cs", "6c", 0, 0, 0.38], ["Ce", "3a", 0, 0, 0], ["W", "9d", 0.5, 0, 0.5], ["O", "18h", 0.1221, 0.8779, 0.1788], ["O", "18h", 0.1417, 0.8583, 0.9308]], "relaxed_in": "r²SCAN", "starting_structure": "a calculated one from the Alexandria database"}, "ground_state": {"method": "r²SCAN", "program": "dft", "energy_above_hull_meV_per_atom": 49, "magnetic_order": "none"}, "notes_on_the_results": {"notes": ["By Löwdin's projections, O1's p orbital along the axis of Vzz holds 1.69 electrons, and the two across it 1.61 each on average; O2's p orbital along the axis of Vzz holds 1.63 electrons, and the two across it 1.61 each on average. These counts move charge from anions to cations, so they compare only between sites with like neighbours, and to about 0.03 electron. In our tests an imbalance of under 0.2 electron followed the gradient poorly."]}, "run_times": {"this_property": ["r²SCAN single point with electric field gradients (18 atoms, 5×5×5 k-mesh): 29 s on 4 vCPUs (Intel Xeon).", "r²SCAN single point (18 atoms, 5×5×5 k-mesh): 47 s on 4 vCPUs (Intel Xeon).", "Together these used 5.1 vCPU-minutes."]}}